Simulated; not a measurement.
{"formula": "C7H12O10PbS", "space_group": "P-1", "property": "relaxed structure and formation energy", "method": {"name": "r²SCAN+rVV10", "program": "our DFT code", "known_error": "On molecular and organic crystals with hydrogen in our tests, none with a Hubbard U, it put 14 formation energies 0.1 eV per atom below their measured enthalpies, and made volumes 5% too small, on average. Its competing phases and elements may have used any of our builds. Put on one zero, their energies agreed within 0.13 meV per atom in nine of ten, but about one magnetic run in fifty ended in another state."}, "notes": ["The values with spin–orbit coupling rest on a further run, with no atom moved. All the others leave it out. In our tests on six compounds, our DFT code and VASP differed by 0.01 eV per atom on average in the coupling's effect on the formation energy.", "The hull is built from a list of measured and predicted phases of these elements, in the same method. Most of those were relaxed by a learned potential and then loosely by DFT, which in a few left the potential's cell as it was.", "Without spin–orbit coupling, which lowers free atoms of Tl, Pb, Bi and Po, the cohesive energy is too high.", "The formation energy leaves out zero-point energy, which matters with so much hydrogen.", "An organic compound can lie far above the hull and still keep, since its bonds change only over high barriers.", "The groups are judged by their atoms' distances, and leave out bonds to metals.", "A label such as H1 counts that element's sites, in the structure's order.", "The formation energy is relative to fcc Pb, H₂ molecules, graphite, O₂ molecules and orthorhombic S₈.", "Our list of phases has no other structure of this formula, so none was compared.", "The gap in r²SCAN+rVV10 is typically 20 to 30% too narrow, by our tests."], "structure": {"cell": {"a": 7.397, "b": 8.999, "c": 9.753, "alpha": 69.82, "beta": 76.94, "gamma": 78.94}, "sites": [["Pb", "2i", 0.2366, 0.1358, 0.4494], ["H", "2i", 0.0557, 0.5968, 0.7227], ["H", "2i", 0.0268, 0.2761, 0.9852], ["H", "2i", 0.0969, 0.8108, 0.7634], ["H", "2i", 0.0439, 0.5034, 0.3369], ["H", "2i", 0.2068, 0.4844, 0.1268], ["H", "2i", 0.2296, 0.202, 0.7744], ["H", "2i", 0.2651, 0.5916, 0.8767], ["H", "2i", 0.347, 0.6654, 0.7035], ["H", "2i", 0.3879, 0.4062, 0.0567], ["H", "2i", 0.399, 0.4503, 0.4027], ["H", "2i", 0.4145, 0.7495, 0.0713], ["H", "2i", 0.4924, 0.3147, 0.5257], ["C", "2i", 0.1013, 0.0529, 0.1471], ["C", "2i", 0.1108, 0.1604, 0.0032], ["C", "2i", 0.2144, 0.9048, 0.1701], ["C", "2i", 0.2245, 0.1185, 0.8856], ["C", "2i", 0.3296, 0.8643, 0.0515], ["C", "2i", 0.3339, 0.9698, 0.9079], ["C", "2i", 0.4586, 0.9274, 0.7816], ["O", "2i", 0.0093, 0.9135, 0.7354], ["O", "2i", 0.0318, 0.6854, 0.3731], ["O", "2i", 0.0663, 0.4171, 0.2932], ["O", "2i", 0.1839, 0.8441, 0.4579], ["O", "2i", 0.2311, 0.6515, 0.7762], ["O", "2i", 0.3072, 0.5074, 0.0397], ["O", "2i", 0.3732, 0.6515, 0.344], ["O", "2i", 0.4212, 0.1954, 0.1939], ["O", "2i", 0.4418, 0.3349, 0.4358], ["O", "2i", 0.4486, 0.0174, 0.6496], ["S", "2i", 0.1997, 0.7624, 0.3485]], "relaxed_in": "r²SCAN+rVV10", "before_relaxation": {"source": "a measured one from the Crystallography Open Database", "space_group": "P-1", "cell": {"a": 7.6, "b": 9.104, "c": 9.905, "alpha": 70.51, "beta": 75.5, "gamma": 77.62}, "sites": [["Pb", "2i", 0.2362, 0.134, 0.4519], ["H", "2i", 0.032, 0.568, 0.723], ["H", "2i", 0.0356, 0.2533, 0.9954], ["H", "2i", 0.059, 0.825, 0.77], ["H", "2i", 0.09, 0.492, 0.322], ["H", "2i", 0.21, 0.448, 0.079], ["H", "2i", 0.2215, 0.1836, 0.7953], ["H", "2i", 0.241, 0.598, 0.851], ["H", "2i", 0.337, 0.663, 0.712], ["H", "2i", 0.399, 0.425, 0.029], ["H", "2i", 0.406, 0.4292, 0.414], ["H", "2i", 0.4088, 0.7695, 0.06], ["H", "2i", 0.44, 0.308, 0.538], ["C", "2i", 0.1039, 0.0491, 0.1477], ["C", "2i", 0.1081, 0.1553, 0.0084], ["C", "2i", 0.2186, 0.9058, 0.1665], ["C", "2i", 0.2212, 0.114, 0.8887], ["C", "2i", 0.3327, 0.8659, 0.0468], ["C", "2i", 0.3335, 0.9696, 0.9075], ["C", "2i", 0.4579, 0.9266, 0.7787], ["O", "2i", 0.0049, 0.9159, 0.7316], ["O", "2i", 0.0391, 0.6959, 0.3694], ["O", "2i", 0.0746, 0.4156, 0.2973], ["O", "2i", 0.1975, 0.8463, 0.4477], ["O", "2i", 0.2308, 0.6495, 0.7643], ["O", "2i", 0.3029, 0.4928, 0.0292], ["O", "2i", 0.3738, 0.6518, 0.3327], ["O", "2i", 0.4153, 0.188, 0.2015], ["O", "2i", 0.4255, 0.3295, 0.451], ["O", "2i", 0.4421, 0.0117, 0.6497], ["S", "2i", 0.2073, 0.7649, 0.3409]]}}, "values": {"formation_energy_eV_per_atom": -0.833, "energy_above_hull_meV_per_atom": 105, "cohesive_energy_eV_per_atom": 4.6, "band_gap_eV": 3.55, "gap_is_direct": false, "least_direct_gap_eV": 3.64, "density_g_per_cm3": 2.79, "volume_Å3_per_atom": 9.5, "magnetic_order": "none", "formation_energy_with_spin_orbit_eV_per_atom": -0.821, "band_gap_with_spin_orbit_eV": 3.52, "least_direct_gap_with_spin_orbit_eV": 3.61, "covalent_groups_of_non_metals_per_formula_unit": {"H2O": 4, "C7H4O6S": 1}, "dimensions_of_bonding": 1, "is_polar": false, "nearest_neighbours_Å": {"H–O": 0.97, "H–C": 1.08, "C–O": 1.27, "C–C": 1.38, "O–S": 1.46, "Pb–O": 2.49}, "neighbours": {"Pb": "9 O at 2.49 to 3.03 Å [1 more O at 3.15 Å]", "H1, H3, H5, H7 and H10": "1 O at 0.98 to 1.01 Å, facing 1 O at 1.56 to 1.71 Å (O–H···O 165 to 175°)", "H2, H6 and H11": "1 C at 1.08 Å", "H4, H8, H9 and H12": "1 O at 0.97 to 0.98 Å, facing 1 O at 1.77 to 1.91 Å (O–H···O 144 to 172°)", "C1": "1 O at 1.34 Å and 2 C at 1.40 and 1.41 Å", "C2, C4 and C5": "1 H at 1.08 Å and 2 C at 1.38 to 1.40 Å (C–C–C 120 to 121°)", "C3": "2 C at 1.39 and 1.41 Å (121° apart) and 1 S at 1.76 Å", "C6": "3 C (1 at 1.39, 1 at 1.40 and 1 at 1.48 Å)", "C7": "2 O at 1.27 Å (121° apart) and 1 C at 1.48 Å", "O1": "1 H at 1.01 Å, 1 C at 1.34 Å and 1 Pb at 3.02 Å (C–O–Pb 108°)", "O2 and O4": "1 S at 1.46 to 1.47 Å and 1 Pb at 2.70 to 2.94 Å (S–O–Pb 100 to 136°)", "O3 and O9": "2 H at 0.98 to 0.99 Å (106 to 107° apart) and 1 Pb at 2.51 to 2.70 Å", "O5 and O6": "2 H at 0.97 to 1.00 Å (102 to 108° apart)", "O7": "1 S at 1.47 Å", "O8": "1 C at 1.27 Å and 1 Pb at 2.49 Å (C–O–Pb 97°)", "O10": "1 C at 1.27 Å and 2 Pb at 2.59 and 2.63 Å", "S": "3 O (1 at 1.46 and 2 at 1.47 Å) and 1 C at 1.76 Å"}, "shortest_distances_of_other_pairs_Å": {"Pb–C": 2.93}, "lowest_mixture_of_other_formulas": [{"formula": "H2O", "space_group": "R-3", "share_of_atoms": 0.581, "formation_energy_eV_per_atom": -1.067, "structure_is_from": "the Materials Project"}, {"formula": "C", "share_of_atoms": 0.226}, {"formula": "PbSO4", "space_group": "Pnma", "share_of_atoms": 0.194, "formation_energy_eV_per_atom": -1.642}], "energy_above_that_mixture_meV_per_atom": 105}, "measured": ["Measured at 295 K: a = 7.600 Å, b = 9.104 Å, c = 9.905 Å, α = 70.51°, β = 75.50° and γ = 77.62° (Huang et al., Journal of Solid State Chemistry, 2018; COD 1561114). The relaxed volume is 4.8% smaller. In the measured cell, the relaxed fractional coordinates put every atom but H within 0.21 Å of its measured place, and every H within 0.66 Å. A measured place of H is often rough, above all where it was found with X-rays, which hardly see H and put it too near the atom that it is bonded to."], "notes_on_the_results": {"notes": ["DFT reaches this structure both by itself and after a learned potential has taken the relaxation's first steps. No distortion of lower symmetry was looked for, except any that an order of spins or orbitals brings, so the crystal may be unstable against one.", "Through its 9 O, Pb shares edges with 2 Pb and 1 S, and a corner with 1 S. Through its 3 O, S shares an edge with 1 Pb, and a corner with 1 Pb. That count leaves out C.", "The strongest bonds, judged by their lengths, form chains and separate H₂O groups, and the shortest contact between those is H–O at 1.56 Å. Between atoms other than H it is O–O at 2.56 Å.", "No moments survive from a start with parallel spins.", "The band gap is indirect, from the zone-boundary point k = (0.5, 0.5, 0) to the zone-boundary point k = (0, 0.5, 0). The least direct gap lies at the zone-boundary point k = (0, 0.5, 0). Here k is in the reciprocal axes of the conventional cell."]}, "run_times": {"relaxation_and_ground_state": ["The learned potential PET-MAD, first guess at the structure, which DFT may not use (62 atoms): 59 s on 4 vCPUs (AMD EPYC).", "Our DFT code, r²SCAN+rVV10 single point, 3 runs (62 atoms): from 10 s (12 k-points) to 16 s (18 k-points, spin-polarised) on 16 vCPUs (AMD EPYC), summing to 41 s.", "Our DFT code, r²SCAN+rVV10 relaxation, 4 runs (62 atoms): from 21 s (12 k-points, 6 steps) to 36 s (18 k-points, 11 steps) on 16 vCPUs (AMD EPYC), summing to 1.8 min.", "Our DFT code, r²SCAN+rVV10 single point with band energies, 2 runs (62 atoms, 18 k-points): 17 s (bands at 29 k-points) and 31 s (bands at 78 k-points) on 16 vCPUs (AMD EPYC).", "Our DFT code, r²SCAN+rVV10+SOC single point with band energies (62 atoms, 12 k-points, bands at 12 k-points): 35 s on 16 vCPUs (AMD EPYC).", "Together these used 66 vCPU-minutes."]}}